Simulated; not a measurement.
{"formula": "Ag6IrBr12", "space_group": "R-3", "property": "relaxed structure and formation energy", "method": {"name": "r²SCAN+rVV10", "program": "dft"}, "notes": ["The values with spin–orbit coupling rest on a further run, with no atom moved. All the others leave it out.", "The hull is built from a list of measured and predicted phases of these elements, in the same method. Most of those were relaxed by a learned potential and then loosely by DFT, which in a few left the potential's cell as it was.", "In our tests the cohesive energies of 22 transition metals missed by 0.4 eV per atom on average, and a compound carries its elements' errors in proportion.", "The states at the Fermi level are averaged over about 0.1 eV.", "A label such as Br1 counts that element's sites, in the structure's order.", "The formation energy is relative to fcc Ag, fcc Ir and solid Br₂.", "Our list of phases has no other structure of this formula, so none was compared."], "caution": "Some of these results are doubtful; see the notes after them.", "values": {"formation_energy_eV_per_atom": -0.351, "energy_above_hull_meV_per_atom": 23, "cohesive_energy_eV_per_atom": 2.69, "band_gap_eV": 0.0, "states_at_fermi_level_per_eV_per_atom": 0.46, "unenhanced_sommerfeld_coefficient_mJ_per_K2_per_mol_of_atoms": 1.09, "density_g_per_cm3": 5.98, "volume_Å3_per_atom": 26.28, "magnetic_order": "none", "formation_energy_with_spin_orbit_eV_per_atom": -0.351, "band_gap_with_spin_orbit_eV": 0.0, "states_at_fermi_level_with_spin_orbit_per_eV_per_atom": 0.49, "dimensions_of_bonding": 3, "is_polar": false, "nearest_neighbours_Å": {"Ir–Br": 2.47, "Ag–Br": 2.6}, "neighbours": {"Ag": "7 Br (4 at 2.60 to 2.78 and 3 at 3.19 to 3.45 Å)", "Ir": "6 Br at 2.47 Å [IrBr₆ octahedron]", "Br1": "4 Ag (3 at 2.60 to 2.78 and 1 at 3.45 Å)", "Br2": "1 Ir at 2.47 Å and 3 Ag (1 at 2.74, 1 at 3.19 and 1 at 3.32 Å)"}, "lowest_mixture_of_other_formulas": [{"formula": "Ag3Br4", "space_group": "C2/m", "share_of_atoms": 0.737, "formation_energy_eV_per_atom": -0.397, "structure_is_by_analogy": true}, {"formula": "IrBr3", "space_group": "C2/m", "share_of_atoms": 0.21, "formation_energy_eV_per_atom": -0.386, "structure_is_from": "the Materials Project"}, {"formula": "Br2", "share_of_atoms": 0.053}], "energy_above_that_mixture_meV_per_atom": 23}, "structure": {"cell": {"a": 11.666, "c": 12.711}, "sites": [["Ag", "18f", 0.0328, 0.2675, 0.6479], ["Ir", "3a", 0, 0, 0], ["Br", "18f", 0.0157, 0.199, 0.3822], ["Br", "18f", 0.0315, 0.1863, 0.8876]], "relaxed_in": "r²SCAN+rVV10", "before_relaxation": {"source": "a calculated one from the Alexandria database", "space_group": "R-3", "cell": {"a": 11.408, "c": 16.316}, "sites": [["Ag", "18f", 0.0399, 0.2677, 0.6616], ["Ir", "3a", 0, 0, 0], ["Br", "18f", 0.0234, 0.2032, 0.3871], ["Br", "18f", 0.0709, 0.2034, 0.9119]]}}, "notes_on_the_results": {"notes": ["DFT reaches this structure both by itself and after a learned potential has taken the relaxation's first steps. No distortion of lower symmetry was looked for, except any that an order of spins or orbitals brings, so the crystal may be unstable against one.", "The crystal's relaxation moved far from the starting structure.", "Through its 7 Br, Ag shares edges with 8 Ag and 1 Ir, and corners with 2 Ag and 1 Ir. Through its 6 Br, Ir shares edges with 6 Ag, and corners with 6 Ag.", "The crystal's strongest bonds, judged by their lengths, formed layers before its relaxation, and now form a three-dimensional network. A bond that joins them, Ag–Br, has shortened from 4.20 to 3.19 Å.", "No lower state came from starting with parallel or opposed spins.", "In our runs, under 1% of the halogen-rich crystals that began from a measured structure were metals without moments. So the real crystal may distort, split its valences or take moments, and have a gap, though HSE06 seldom opened one in such a metal's own structure."], "on_the_method": {"known_error": "On compounds with a large volume per atom in our tests, it missed measured formation enthalpies by 0.06 eV per atom and volumes by 1.7% on average. Its competing phases and elements may have used any of our builds. Put on one zero, their energies agreed within 0.13 meV per atom in nine of ten, but about one magnetic run in fifty ended in another state."}}, "run_times": {"relaxation_and_ground_state": ["The learned potential PET-MAD, first guess at the structure, which DFT may not use (19 atoms): 11 s on 4 vCPUs (AMD EPYC).", "r²SCAN+rVV10 single point, 11 runs: from 6 s (19 atoms, 54 k-points, light settings) to 28 s (38 atoms, 3×3×3 k-mesh, spin-polarised, light settings) on 16 vCPUs (Intel Xeon), summing to 3.3 min.", "r²SCAN+rVV10 relaxation, 6 runs (19 atoms): from 16 s (54 k-points, 2 steps) to 36 s (81 k-points, 9 steps) on 16 vCPUs (Intel Xeon), summing to 2.2 min.", "r²SCAN+rVV10 single point with band energies (19 atoms, 108 k-points, bands at 78 k-points): 43 s on 16 vCPUs (Intel Xeon).", "r²SCAN+rVV10 single point with density of states (19 atoms, 54 k-points, 432-point k-mesh for the density of states): 27 s on 16 vCPUs (Intel Xeon).", "r²SCAN+rVV10+SOC single point with density of states (19 atoms, 54 k-points, 432-point k-mesh for the density of states): 1.7 min on 16 vCPUs (Intel Xeon).", "Together these used 2.3 vCPU-hours."]}}